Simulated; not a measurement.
{"formula": "Ru3CuAl4", "space_group": "Pmmm", "property": "Bader charges", "method": {"name": "r²SCAN, with Bader's analysis of the density", "program": "our DFT code", "known_error": "In our tests on over 100 crystals, our DFT code's and VASP's mean charges of an element differed by 0.01 e in the median, and by about 0.3 e at most, in perchlorates, where our DFT code's match a calculation with all the electrons."}, "notes": ["Sites are numbered by element in the order of the structure's list, and are given only where an element's atoms differ by 0.05 e or more.", "A Bader charge is not an oxidation state: in a salt it's usually smaller, and in an alloy it also counts how the atoms share the space.", "Our own script averages the atoms' charges, and gives any maximum of the density on a bond between two like atoms of a non-metal or metalloid to those atoms.", "Electrons between the atoms, as in an electride, count as an atom's unless the density has a maximum there."], "values": {"mean_charges_e": {"Ru": -2.4, "Cu": -0.83, "Al": 2.0}, "charges_of_unlike_sites_e": {"Ru1": -2.48, "Ru2": -2.35, "Al1": 2.05, "Al2": 1.96, "Al3": 2.0}, "mean_basin_volumes_Å3": {"Ru": 22.9, "Cu": 15.3, "Al": 5.3}}, "structure": {"cell": {"a": 3.056, "b": 4.132, "c": 8.334}, "sites": [["Ru", "1a", 0, 0, 0], ["Ru", "2r", 0, 0.5, 0.2651], ["Cu", "1c", 0, 0, 0.5], ["Al", "1f", 0.5, 0.5, 0], ["Al", "1h", 0.5, 0.5, 0.5], ["Al", "2s", 0.5, 0, 0.2404]], "relaxed_in": "r²SCAN", "starting_structure": "a calculated one from the Alexandria database"}, "ground_state": {"method": "r²SCAN", "program": "our DFT code", "energy_above_hull_meV_per_atom": 0, "magnetic_order": "none"}, "run_times": {"this_property": ["Our DFT code, r²SCAN single point with Bader charges (8 atoms, 768 k-points): 31 s on 4 vCPUs (AMD EPYC)."]}}